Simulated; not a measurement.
{"formula": "Ti4C3S", "space_group": "P6_3/mmc", "property": "optical response and colour of a metal", "method": {"name": "r²SCAN", "program": "dft", "known_error": "In our tests on 21 metals, its reflectance near 633 nm missed the measured one by 4 percentage points in the median, but by 19 to 28 in copper, TiN and AuAl₂, and in an earlier test by 38 in VN."}, "notes": ["The spectrum is that of independent particles, without local fields or spin–orbit coupling. The free electrons' damping isn't calculated, but taken as 0.1 eV. The transitions between bands are smeared by 0.1 eV, and their lifetimes, which would smooth peaks and dips, are left out.", "A reflectance is a flat surface's at normal incidence, and the colour is that of its mirror reflection in daylight. They and ε are means over polarisations. The film is free-standing and has that mean ε, and the sunlight is AM1.5G. The sphere is far smaller than the wavelength, and a value for a range is a mean over photon energy. The dip is the lowest clear local minimum from 390 to 750 nm, and its place is only rough.", "The lowest plasmon is taken as the first energy at which ε₁ rises through zero with an ε₂ under 2, or under 5 if that zero is sharp. The strongest peak of energy loss can lie far higher. Over 8 eV ε₁ often grazes zero, so the plasmon can be many eV wide, and another zero could have counted. Its energy hasn't been tested against measurement."], "structure": {"cell": {"a": 3.14, "c": 21.154}, "sites": [["Ti", "4e", 0, 0, 0.168], ["Ti", "4f", "1/3", "2/3", 0.0561], ["C", "2a", 0, 0, 0], ["C", "4f", "1/3", "2/3", 0.6182], ["S", "2c", "1/3", "2/3", 0.25]], "relaxed_in": "r²SCAN", "starting_structure": "a calculated one from the Open Quantum Materials Database"}, "values": {"unscreened_plasma_energy_of_free_electrons_eV": 2.08, "polarisation_of_plasmon_and_onset": "none, as they are those of the mean ε", "lowest_plasmon_eV": 12.23, "interband_onset_eV": null, "reflectance_percent": {"450 nm": 45, "550 nm": 43, "633 nm": 46, "650 nm": 47}, "permittivity_at_633_nm": {"ε1": 1.4, "ε2": 15}, "dip_in_reflectance": {"wavelength_nm": 500, "reflectance_percent": 41}, "interband_ε2": {"0.5 eV": 69, "0.75 eV": 44, "1 eV": 38, "1.25 eV": 29, "1.5 eV": 24, "2 eV": 14, "3 eV": 18, "5 eV": 11}, "colour_CIELAB": {"L*": 71, "a*": 4, "b*": -2, "C*": 4}, "sunlight_absorbed_by_an_opaque_piece_percent": 48, "daylight_through_a_10_nm_film_percent": 34, "width_of_hyperbolic_range_eV": 0.0, "absorption_of_a_small_sphere_in_water_um2_per_um3": {"400 to 700 nm": 13, "700 to 1350 nm": 5.8}, "mean_interband_ε2_from_800_to_2500_nm": 38}, "ground_state": {"method": "r²SCAN", "program": "dft", "energy_above_hull_meV_per_atom": 11, "magnetic_order": "none"}, "notes_on_the_results": {"notes": ["The mean ε₁ first rises through zero at 0.17 eV, but with an ε₂ of 164 that is too damped to count as a plasmon. The lowest zero that is sharp, or has little loss, is the plasmon at 12.23 eV.", "Up to 8 eV, the mean ε₂ of the transitions between bands has local peaks of 19 at 3.0 eV and 8.8 at 7.1 eV. It is already over 1 at 0.3 eV, the lowest energy that is looked at, so no onset is given. A clear window, in which it stays under 1 just above the plasmon, is looked for only where the plasmon lies under 5 eV.", "At 633 nm, by axis, ε is 4.2 + 12i across c and −4.0 + 20i along c. Depending on the polarisation, it reflects 40% across c and 58% along c, a contrast of 18 points.", "The absorption of a small sphere of it in water has no strong, clear peak between 0.5 and 5 eV, but rises to 43 μm² per μm³ by 5 eV. The sphere's plasmon needs ε₁ near −3.5 and a small ε₂.", "From 1.68 eV to 2.41 eV, ε₁ is negative for one polarisation and positive for another, and that is the widest of several such stretches. But to count as hyperbolic it has to be larger in size than ε₂ in both, and no such range is 0.05 eV wide. Within that stretch it comes nearest at 2.12 eV, where ε is 6.3 + 11i across c and −3.6 + 17i along c."]}, "run_times": {"this_property": ["r²SCAN single point with independent-particle optics (16 atoms, 392 k-points, 168 bands, k·p interpolation between the k-points): 2.0 min on 4 vCPUs (AMD EPYC)."]}}